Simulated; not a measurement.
{"formula": "Tl2HfCl6", "space_group": "Fm-3m", "property": "band gap", "method": {"name": "HSE06, without phonons or spin–orbit coupling, but for the values that name the coupling", "program": "dft"}, "notes": ["The change that spin–orbit coupling makes to the gap is from HSE06 made self-consistent with it.", "In our tests on five halides of Tl or Pb, HSE06's gap with the coupling was 0.4 to 1.0 eV narrower than the measured one."], "values": {"band_gap_eV": 5.01, "gap_type": "indirect", "valence_top_at": "X", "conduction_bottom_at": "L", "least_direct_gap_eV": 5.25, "least_direct_gap_at": "X", "band_gap_with_spin_orbit_eV": 4.9, "least_direct_gap_with_spin_orbit_eV": 4.97}, "structure": {"cell": {"a": 9.894}, "sites": [["Tl", "8c", 0.25, 0.25, 0.25], ["Hf", "4a", 0, 0, 0], ["Cl", "24e", 0.247, 0, 0]], "relaxed_in": "r²SCAN+rVV10", "starting_structure": "a calculated one, made by putting other elements into a structure from the Materials Project or the Crystallography Open Database and relaxing it with the learned potential PET-OMat"}, "ground_state": {"method": "r²SCAN+rVV10", "program": "dft", "energy_above_hull_meV_per_atom": 0, "band_gap_eV": 4.31, "band_gap_with_spin_orbit_eV": 4.23, "magnetic_order": "none"}, "notes_on_the_results": {"on_the_method": {"known_error": "In our tests on ten ionic halides to which it gave 4 to 6 eV, HSE06 was 1.1 to 2.6 eV narrower than the measured band gap."}}, "run_times": {"this_property": ["HSE06 single point with band energies, 2 runs (9 atoms): 8 s (3×3×3 k-mesh, bands at 3 k-points) and 8 s (16 k-points, bands at 1 k-point) on 16 vCPUs (AMD EPYC).", "HSE06+SOC single point with band energies (9 atoms, 16 k-points, bands at 1 k-point): 34 s on 16 vCPUs (AMD EPYC).", "Together these used 13 vCPU-minutes."]}}